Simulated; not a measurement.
{"film": "amorphous In₂O₃", "defect": "an added water molecule", "series": "Water molecules in amorphous In₂O₃, from site to site", "method": "Plane-wave PAW DFT in our DFT code, at the one k-point (¼, ¼, ¼) and at the film's own fixed lattice. r²SCAN found the structures, with the middle of a smooth cutoff at 330 eV in the searches and then at 540 eV. HSE06, DD-PBE0 and HISS are single points at those structures, at 510 eV. DD-PBE0 has 1/ε∞ = 0.243 of exact exchange, by the film's calculated ε∞, and HISS is a double range-separated hybrid. An even number of electrons was relaxed without spin, and then tested for a lower magnetic state in r²SCAN, but not in the hybrids. \"HSE06, relaxed\" is no single point, but has each structure converged again in HSE06. At each charge DFT relaxed starting structures about the site. Where a first round of those gave a form of the wanted sort, with an even number of electrons, a learned potential proposed more. The lowest form of that sort was taken, which needn't be the lowest in the cell. Where hops were searched, it then settled, step by step, into any lower minimum that it reaches with its charge kept, either over less than 0.2 eV or, if that minimum is no hop away, by a way no higher than its lowest hop. The film wasn't annealed about it. Only the neutral molecule was searched, whole or split into two hydroxyls. For those, each H in turn was also tried on every O within 6 Å of the chosen one, so they needn't be neighbours. The first starts lay within about 3.5 Å of the chosen O, and were followed wherever they relaxed to. No dispersion correction was added, which would lower a molecule's energy in the film. Its turning and rattling are treated as harmonic vibrations, which is crude in a wide void. A formation energy counts from the free molecule at rest. The edges are from a 2×2×2 mesh through Γ. Electrons that spread over more than a quarter of the atoms are the band's, and give no value. Atoms' charges and spins, lengths and harmonic wavenumbers are r²SCAN's, the last with all but the defect's own atoms held. A free energy adds the ideal gases, those atoms' modes and an O₂'s spin states, less the chosen O's three modes for each O of the film that those atoms include or replace, and no other change in the film's vibrations or edges. To see whether the glass itself had relaxed, each of r²SCAN's forms was undone and relaxed, which can miss a gain. A form one hop away wasn't, and may include one. It's the end of a hop that was recorded, and others may end lower. In, Ga and Zn count as bonded to O, F or N within 2.65, 2.35 and 2.5 Å, and to Cl within 0.35 more. Two anions are bonded within 2.1 Å, or 2.3 with Cl. A metal's count of O leaves out an added O₂. Its bond to O is broken or made if it passes that length by 0.15 Å on both sides. Coordinates are in Å from the middle of the defect's anions, or from the O that has most of a lone hole, as are a form's distances to the chosen site and to other forms. The film's change leaves out any atom that is added or taken out, with its bonds.", "film's_making": "The film is modelled by 7 cubic, periodic and stoichiometric cells of 180 atoms, with no surface and no hydrogen of their own. A learned potential cooled each from a melt, at 30 K/ps from 1,900 to 700 K, at no pressure. Most compositions were cooled more slowly, but those like this one then tend to crystallise. 5 more of this film's cells were dropped for beginning to crystallise. r²SCAN relaxed the cells to zero pressure, though a cube keeps a shear stress of about 1 GPa, and aged them: it put a vacancy (neutral, and +2) or a proton at each O, or a hydride beside each metal atom, relaxed, undid that and relaxed again, and kept any form that was over 0.04 eV lower with no O–O or metal–metal bond. A wider search can still find lower ones. A sputtered or ALD film isn't made so, and its structure may differ.", "known_errors": "At 30 sites of ten such defects in three compositions, r²SCAN's search was repeated with up to twice the starts and other random shakes. Of their 55 forms, 51 kept their energy within 0.05 eV. The other four differed by 0.3 to 0.5 eV (20 to 35% of r²SCAN's mean gap), two each way, so a search can miss a lower form. In cells four times as large, relaxed again in r²SCAN at the lower cutoff and with no new search, 55 formation energies moved by 0.13 eV, and 39 levels by 0.12 (root mean squares; both about 9% of that gap). Those of charged added O, of two holes and of two trapped electrons moved by up to 0.5. At the same structures, 16 r²SCAN levels differed in VASP by 0.04 eV, and 47 formation energies by 0.08 (root mean squares; 3 and 6% of that gap).", "lab_check": "No energy or level of this defect in an amorphous film was compared with a measurement, so those and their trends with composition are unchecked. In crystals, the enthalpies of making Zn(OH)₂, GaOOH and In(OH)₃ from their metals' oxides and water vapour were compared with measured ones, at 298 K and with r²SCAN's harmonic modes. HSE06's were 20% off (0.14 eV for each H₂O; a root mean square), within our bar of 0.2 eV, DD-PBE0's 19%, HISS's 18% and r²SCAN's 6%. HSE06's changes between metals were off by 97% of the measured changes (0.2 eV), which misses our bar of 50%, mostly as it binds GaOOH's water too weakly. The other hybrids' were about as far off, and r²SCAN's by 25%.", "cell": {"atoms": "In72 O108", "side_Å": 13.45, "film's_density_g/cm³": 6.77}, "site": "cell 6, site 127, an O that was chosen beside its cell's widest void", "cell's_gap_eV": {"r²SCAN": 0.92, "HSE06": 1.88, "DD-PBE0": 2.5, "HISS": 2.83, "HSE06, relaxed": 1.95}, "charges": [{"charge": "0", "starting_structures": "171", "it_is": "two hydroxyls", "its_anions": [{"atom": "O", "its_metals_(and_how_many_O_each_has)": "In at 2.18 Å (6 O), In at 2.22 Å (5 O), In at 2.27 Å (6 O)", "Bader_charge_e": -1.24}, {"atom": "O", "its_metals_(and_how_many_O_each_has)": "In at 2.19 Å (5 O), In at 2.20 Å (5 O), In at 2.35 Å (6 O)", "Bader_charge_e": -1.25}], "hydrogen": [{"nearest_O_Å": 0.969, "next_O_Å": 2.44, "between_those_O_Å": 2.7, "nearest_O's_metals": "In at 2.19 Å (5 O), In at 2.20 Å (5 O), In at 2.35 Å (6 O)", "other_H_Å": 3.683, "Bader_charge_e": 0.6}, {"nearest_O_Å": 0.969, "next_O_Å": 2.32, "between_those_O_Å": 2.71, "nearest_O's_metals": "In at 2.18 Å (6 O), In at 2.22 Å (5 O), In at 2.27 Å (6 O)", "other_H_Å": 3.683, "Bader_charge_e": 0.59}], "from_the_chosen_site_Å": 3.23, "film's_change": {"furthest_move": "O by 0.70 Å", "move_over_0.5_Å": "1 O"}, "atoms_within_3.5_Å_xyz": "O 0.98 -0.03 0.82; O -0.98 0.03 -0.82; H -1.49 -0.55 -0.24; In -0.10 1.79 0.16; In 1.05 -1.10 -1.18; H 1.92 0.12 0.97; O -0.41 -2.61 -0.95; In 0.30 -0.90 2.70; O 2.25 0.91 -1.73; O -0.61 2.41 -1.80; O -1.79 -0.53 2.47; O -1.70 2.31 1.36; O 2.92 -1.53 -0.33; O 1.50 2.94 0.66; In -2.19 1.09 -2.32", "its_own_atoms'_wavenumbers_cm⁻¹": [3701, 3697, 939, 811, 712, 627, 482, 436, 401, 323, 278, 218], "formation_energy_eV": {"r²SCAN": -1.05, "HSE06": -0.68, "DD-PBE0": -0.7, "HISS": -0.84, "HSE06, relaxed": -0.67}, "to_add_for_a_free_energy_eV": {"against": "0.01 bar of H₂O", "100 °C": 0.85}, "lowest_form_of_the_other_sort": {"it_is": "a whole molecule", "its_anions": [{"atom": "O", "its_metals_(and_how_many_O_each_has)": "In at 2.20 Å (5 O)", "Bader_charge_e": -1.29}], "hydrogen": [{"nearest_O_Å": 1.009, "next_O_Å": 1.58, "between_those_O_Å": 2.55, "nearest_O's_metals": "In at 2.20 Å (5 O)", "other_H_Å": 1.645, "Bader_charge_e": 0.64}, {"nearest_O_Å": 0.984, "next_O_Å": 1.76, "between_those_O_Å": 2.6, "nearest_O's_metals": "In at 2.20 Å (5 O)", "other_H_Å": 1.645, "Bader_charge_e": 0.64}], "from_the_chosen_site_Å": 2.94, "film's_change": {"furthest_move": "O by 0.64 Å", "move_over_0.5_Å": "2 O", "bonds_broken": "1 In–O"}, "atoms_within_3.5_Å_xyz": "O 0.00 0.00 0.00; H 0.81 -0.45 0.34; H -0.77 -0.64 -0.09; In -0.17 1.09 -1.90; O -1.78 -1.66 -0.75; O 2.47 -0.13 0.80; O -2.12 1.14 -1.11; In 2.02 1.87 0.65; O 0.25 -0.47 2.92; O 1.57 2.12 -1.41; O 0.34 2.44 1.70; O 1.66 -2.45 -0.75; O 0.02 -0.79 -3.01; In -0.27 -2.76 -1.73", "its_own_atoms'_wavenumbers_cm⁻¹": [3342, 2847, 1576, 980, 803, 692, 386, 293, 206], "formation_energy_eV": {"r²SCAN": -0.83, "HSE06": -0.58, "DD-PBE0": -0.59, "HISS": -0.75, "HSE06, relaxed": -0.57}, "to_add_for_a_free_energy_eV": {"against": "0.01 bar of H₂O", "100 °C": 0.84}}}], "two_hydroxyls_over_the_whole_molecule_eV": {"r²SCAN": -0.22, "HSE06": -0.11, "DD-PBE0": -0.11, "HISS": -0.1, "HSE06, relaxed": -0.11}, "note_on_the_runs": "A run of rough relaxations has up to four, with the time of all and the steps of the longest.", "run_times": ["rough r²SCAN relaxations of a search, in our DFT code, 46 runs (180 to 183 atoms): 276 to 2,897 s each on 4 vCPUs (AMD EPYC, Intel Xeon).", "relaxations with a learned potential, and not DFT (183 atoms): 5 s on one shared H100.", "r²SCAN relaxation and single point, in our DFT code, 2 runs (183 atoms): 318 to 348 s each on 8 vCPUs (Intel Xeon).", "single points in HSE06, DD-PBE0, HISS, with the search for lower states, in our DFT code, 2 runs (183 atoms): 45 to 50 s each on one H100.", "HSE06 relaxation and single point, in our DFT code, 2 runs (183 atoms): 27 to 28 s each on one H100.", "r²SCAN force constants by finite differences, in our DFT code, 3 runs (180 to 183 atoms): 428 to 1,476 s each on 8 vCPUs (AMD EPYC, Intel Xeon).", "the molecule H₂O in each method, with its modes, in our DFT code (3 atoms): 138 s on 8 vCPUs (AMD EPYC).", "rough r²SCAN relaxations of a search, in our DFT code (180 atoms): 38 s on 8 vCPUs (AMD EPYC).", "r²SCAN relaxation and single point, in our DFT code (180 atoms): 14 s on one H200.", "single points in HSE06, DD-PBE0, HISS, with the search for lower states, in our DFT code (180 atoms): 45 s on one H200.", "HSE06 relaxation and single point, in our DFT code (180 atoms): 21 s on one H200.", "single points in r²SCAN, HSE06, DD-PBE0, HISS, with the search for lower states, in our DFT code (180 atoms): 143 s on one H200.", "single points in HSE06, with the search for lower states, in our DFT code (180 atoms): 47 s on one H200."]}